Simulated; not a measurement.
{"formula": "PdSe", "space_group": "P4_2/mmc", "property": "band gap", "method": {"name": "HSE06, without phonons or spin–orbit coupling, but for the values that name the coupling", "program": "dft", "known_error": "In our tests on nine compounds of Pd, Pt or Ir without moments, none an oxide, fluoride or chloride, HSE06 missed the measured gap by 0.3 eV on average, either way."}, "notes": ["The change that spin–orbit coupling makes to the gap is from HSE06 made self-consistent with it."], "caution": "The crystal's structure or ground state is in some doubt; see the notes after the results.", "structure": {"cell": {"a": 3.674, "c": 6.481}, "sites": [["Pd", "2c", 0, 0.5, 0], ["Se", "2e", 0, 0, 0.25]], "relaxed_in": "r²SCAN", "starting_structure": "a calculated one from the Alexandria database"}, "values": {"band_gap_eV": 0.1, "gap_type": "indirect", "valence_top_at": "X", "conduction_bottom_at": "M", "least_direct_gap_eV": 0.64, "least_direct_gap_at": "M", "band_gap_with_spin_orbit_eV": 0.13, "valence_top_with_spin_orbit_at": "Γ", "least_direct_gap_with_spin_orbit_eV": 0.6}, "measured": ["Measured on PdSe (B34, P42/m): band gap 0.2 eV (polycrystal, thermal gap, n-type)."], "ground_state": {"method": "r²SCAN", "program": "dft", "energy_above_hull_meV_per_atom": 34, "band_gap_eV": 0.0, "magnetic_order": "none"}, "notes_on_the_results": {"notes": ["The remaining notes are on the crystal's structure and ground state.", "The crystal lies 34 meV per atom above another structure of this formula, a measured one (COD 8101145) in space group P4_2/mbc."]}, "run_times": {"this_property": ["HSE06 single point with band energies, 2 runs (4 atoms, 216 k-points): 12 s (bands at 6 k-points) and 25 s (bands at 3 k-points) on 16 vCPUs (AMD EPYC).", "HSE06 single point (4 atoms, 216 k-points): 20 s on 16 vCPUs (AMD EPYC).", "r²SCAN+SOC single point with band energies (4 atoms, 294 k-points, with a search for the band edges over many further k-points): 13 s on 16 vCPUs (AMD EPYC).", "HSE06+SOC single point with band energies, 2 runs (4 atoms, 216 k-points): 91 s (bands at 1 k-point) and 2.9 min (bands at 3 k-points) on 16 vCPUs (AMD EPYC).", "Together these used 89 vCPU-minutes."]}}